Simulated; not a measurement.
{"formula": "PmSmHo2N4", "space_group": "P2/m", "property": "effective masses", "method": {"name": "r²SCAN without spin–orbit coupling or phonons, as the bare bands' conductivity masses, averaged over each edge's carriers at 300 K", "program": "Our DFT code and BoltzTraP2 26.3.1"}, "notes": ["A carrier's mass is the harmonic mean over directions.", "The distance to the next band is the least at one k-point, among the states within 0.1 eV of the edge.", "Real 4f levels, which are left out, can lie within the gap, and then take the place of a band edge.", "Coordinates of k are in the reciprocal axes of the conventional cell.", "The remaining notes are on the crystal's structure and ground state.", "Pm, Sm and Ho are calculated as trivalent, with their 4f electrons held in the core, so those moments and levels are left out. Their PAW files are pslibrary's, regenerated with an added f projector that was set by agreement with VASP.", "Sm's empty 4f level may really lie below the conduction band, and narrow the gap."], "caution": "Some of these results are doubtful; see the notes after them.", "structure": {"cell": {"a": 6.08, "b": 3.51, "c": 6.086, "beta": 109.45}, "sites": [["Pm", "1a", 0, 0, 0], ["Sm", "1e", 0.5, 0.5, 0], ["Ho", "1f", 0, 0.5, 0.5], ["Ho", "1g", 0.5, 0, 0.5], ["N", "2m", 0.2478, 0, 0.7406], ["N", "2n", 0.2543, 0.5, 0.2602]], "relaxed_in": "r²SCAN", "starting_structure": "a calculated one from the Alexandria database"}, "values": {"electron_mass_mₑ": 0.16, "electron_masses_by_direction_mₑ": {"at 15° from [101]": 0.17, "across that direction": 0.16}, "electron_density_of_states_mass_mₑ": 0.45, "effective_density_of_conduction_states_at_300_K_per_cm3": 7.7e+18, "conduction_bottom_at": "zone-boundary point k = (0.5, 0.5, −0.5)", "distance_to_the_next_conduction_band_eV": 0.01, "hole_mass_mₑ": 0.48, "hole_masses_by_direction_mₑ": {"along b": 0.46, "at 3° from the normal to the bc plane": 0.49, "at 3° from c": 0.5}, "hole_density_of_states_mass_mₑ": 0.95, "effective_density_of_valence_states_at_300_K_per_cm3": 2.3e+19, "valence_top_at": "Γ", "distance_to_the_next_valence_band_eV": 0.0}, "ground_state": {"method": "r²SCAN", "program": "our DFT code", "energy_above_hull_meV_per_atom": 19, "magnetic_order_without_4f_moments": "none"}, "notes_on_the_results": {"notes": ["The conduction band comes within 0.02 eV of its bottom at Γ too.", "The gap of these bands, 0.24 eV, is well under HSE06's, 0.71, so a light band's mass is probably too light.", "The remaining notes are on the crystal's structure and ground state.", "In r²SCAN, a gap as narrow as this crystal's is often half the real one, or less."], "on_the_method": {"known_error": "These bands' gap is far from HSE06's, which our tests don't cover, and a light band's mass can then be off by a factor of two or more."}}, "run_times": {"this_property": ["Our DFT code, r²SCAN single point with band energies (8 atoms, 200 k-points, bands at 126 k-points): 13 s on 4 vCPUs (Intel Xeon).", "Our DFT code, r²SCAN single point with band energies, 4 runs (8 atoms, 200 k-points): from 8 s (bands at 260 k-points) to 14 s (bands at 320 k-points) on 16 vCPUs (Intel Xeon), summing to 42 s.", "BoltzTraP2, band interpolation and Boltzmann transport (8 atoms, 7 bands, 638 irreducible k-points): 8 s on 4 vCPUs (AMD EPYC).", "Together these used 13 vCPU-minutes."]}}